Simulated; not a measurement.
{"formula": "LiLa2Fe2Po2O12", "space_group": "P3", "property": "relaxed structure and formation energy", "method": {"name": "r²SCAN+U (U = 2.5 eV on Fe)", "program": "our DFT code", "known_error": "On oxides and halides with a U in our tests, it missed measured formation enthalpies by 0.03 eV per atom and volumes by 1% on average."}, "notes": ["DFT took every step of the relaxation. No distortion of lower symmetry was looked for, except any that an order of spins or orbitals brings, so the crystal may be unstable against one.", "The values with spin–orbit coupling rest on a further run, with no atom moved and the spins started along c. All the others leave it out. In our tests on six compounds, our DFT code and VASP differed by 0.01 eV per atom on average in the coupling's effect on the formation energy.", "The hull is built from a list of measured and predicted phases of these elements, in the same method. Most of those were relaxed by a learned potential and then loosely by DFT, which in a few left the potential's cell as it was.", "The energies of the metals with a U, and of O₂, F₂ and Cl₂, each have a shift that is fitted to measured formation enthalpies.", "The density takes Po's mass number as 209.", "A label such as La1 counts that element's sites, in the structure's order.", "Nearly all the compounds of Po from which the hull is built are copies of like elements' compounds, so a missing competing phase is likelier than usual.", "Polonium has no stable isotope, so this crystal is radioactive.", "Without spin–orbit coupling, the gap in r²SCAN+U of a compound of Pb, Bi or Po can be far wider than the real one, as it is in PbTe and Bi₂Te₃.", "r²SCAN+U can choose the wrong magnetic order, or give one to a crystal that really has none."], "caution": "Some of these results are doubtful; see the notes after them.", "values": {"formation_energy_eV_per_atom": -1.978, "energy_above_hull_meV_per_atom": 78, "band_gap_eV": 0.39, "gap_is_direct": false, "least_direct_gap_eV": 0.49, "density_g_per_cm3": 6.37, "volume_Å3_per_atom": 13.8, "magnetic_order": "ferromagnetic", "kind_of_order_is_decided_in_this_method": false, "net_moment_μB_per_formula_unit": 9.0, "formation_energy_with_spin_orbit_eV_per_atom": -1.902, "band_gap_with_spin_orbit_eV": 0.39, "dimensions_of_bonding": 3, "is_polar": true, "nearest_neighbours_Å": {"Fe–O": 1.96, "Li–O": 2.0, "Po–O": 2.03, "La–O": 2.39}, "neighbours": {"Li": "6 O (3 at 2.00 and 3 at 2.28 Å) [LiO₆ octahedron, uneven bonds, angles 77 to 103°]", "La1 and La2": "6 O at 2.39 to 2.54 Å [LaO₆ octahedron, angles 85 to 93°]", "Fe1 and Fe2": "6 O at 1.96 to 2.12 Å [FeO₆ octahedron, angles 81 to 98°]", "Po1": "6 O (3 at 2.03 and 3 at 2.07 Å) [PoO₆ octahedron, angles 81 to 97°]", "Po2": "6 O (3 at 2.13 and 3 at 2.16 Å) [PoO₆ octahedron, angles 80 to 96°]", "O1": "1 Fe at 2.05 Å, 1 Po at 2.07 Å, 1 Li at 2.28 Å and 1 La at 2.52 Å", "O2 and O4": "1 Po at 2.03 to 2.13 Å, 1 Fe at 1.96 to 2.06 Å (Po–O–Fe 100°) and 1 La at 2.39 to 2.54 Å", "O3": "1 Li at 2.00 Å, 1 Fe at 2.12 Å, 1 Po at 2.16 Å and 1 La at 2.39 Å"}, "shortest_distances_of_other_pairs_Å": {"Li–Fe": 2.57, "Li–Po": 2.86, "Li–La": 3.13, "Fe–Po": 3.13, "La–Fe": 3.89, "La–Po": 3.98}, "lowest_mixture_of_other_formulas": [{"formula": "LaFeO3", "space_group": "Pnma", "share_of_atoms": 0.526, "formation_energy_eV_per_atom": -2.848, "structure_is_from": "the Materials Project"}, {"formula": "PoO2", "space_group": "Pbca", "share_of_atoms": 0.276, "formation_energy_eV_per_atom": -1.189, "structure_is_by_analogy": true}, {"formula": "Li4PoO5", "space_group": "P-1", "share_of_atoms": 0.132, "formation_energy_eV_per_atom": -1.74, "structure_is_by_analogy": true}, {"formula": "O2", "share_of_atoms": 0.066}], "energy_above_that_mixture_meV_per_atom": 78}, "structure": {"cell": {"a": 5.406, "c": 10.363}, "sites": [["Li", "1a", 0, 0, -0.0037], ["La", "1b", "1/3", "2/3", 0.0121], ["La", "1b", "1/3", "2/3", 0.5241], ["Fe", "1a", 0, 0, 0.7483], ["Fe", "1c", "2/3", "1/3", 0.2563], ["Po", "1a", 0, 0, 0.2725], ["Po", "1c", "2/3", "1/3", 0.7739], ["O", "3d", 0.3221, 0.0452, 0.1496], ["O", "3d", 0.3418, 0.3055, 0.3701], ["O", "3d", 0.3043, 0.2885, 0.8818], ["O", "3d", 0.3285, 0.0265, 0.6562]], "relaxed_in": "r²SCAN+U (U = 2.5 eV on Fe)", "before_relaxation": {"source": "a guess, made by putting other elements into another crystal's structure, with its cell estimated from like compounds, by learned potentials and a fit to DFT's volumes", "left_out_as_compressed": true, "compared_with": "the relaxed cell, which is over 3% larger"}}, "notes_on_the_results": {"notes": ["Another state ties with parallel spins, which are shown by convention.", "The lowest orders that were compared lie within 1 meV per magnetic atom of each other, so in this method the crystal would order only below about 10 K, if at all, unless other pairs of spins couple more strongly.", "Through its 6 O, Li shares faces with 1 Fe and 1 Po, edges with 3 La, and corners with 3 Fe and 3 Po. Through its 6 O, La1 shares edges with 3 Li, and corners with 6 Fe and 6 Po. Through its 6 O, La2 shares corners with 6 Fe and 6 Po. Through its 6 O, Fe1 shares a face with 1 Li, edges with 3 Po, and corners with 6 La. Through its 6 O, Fe2 shares edges with 3 Po, and corners with 3 Li and 6 La. Through its 6 O, Po1 shares a face with 1 Li, edges with 3 Fe, and corners with 6 La. Through its 6 O, Po2 shares edges with 3 Fe, and corners with 3 Li and 6 La.", "The formation energy is relative to bcc Li, double hcp La, Fe's fitted energy, simple cubic Po and O₂'s fitted energy.", "The PoO₂ in the mixture lies 73 meV per atom below a measured form, which is in space group Fm-3m (COD 1534201).", "Another structure of this formula, one built by analogy with a form of LiLa₂Fe₂Te₂O₁₂, in space group P312, lies 6 meV per atom above the crystal.", "The relaxed crystal is itself among the listed phases, one built by analogy with a form of LiLa₂Fe₂Te₂O₁₂.", "The magnetic order is undecided, since the lowest states are too close to rank with confidence.", "Occupations of the d shells' natural orbitals, out of 1 for each spin, with U = 2.5 eV on Fe: Fe1, majority 1.00 × 2, 0.99 × 3 and minority 0.25 × 2, 0.11 × 3; Fe2, majority 1.00 × 2, 0.99 × 3 and minority 0.26 × 2, 0.09 × 2, 0.07.", "The electrons with a U may settle in several states, and this is the lowest that a search found in this cell.", "The band gap is indirect, from a point near k = (0.38, −0.15, 0.43) to Γ. Both edges of the gap belong to the minority spin. The least direct gap within one spin lies at A. Here k is in the reciprocal axes of the conventional cell.", "Spin–orbit coupling changes the gap by at most a third, and on average narrows the direct gaps by under a third of the least one, so the bands are taken not to be inverted by it."]}, "run_times": {"relaxation_and_ground_state": ["Our DFT code, r²SCAN+U single point, 6 runs (19 atoms): from 26 s (32 k-points, spin-polarised, light settings) to 11 min (48 k-points, spin-polarised) on 4 vCPUs (Intel Xeon), summing to 16 min.", "Our DFT code, r²SCAN+U single point, 14 runs (spin-polarised): from 22 s (19 atoms, 75 k-points, light settings) to 5.6 min (38 atoms, 96 k-points) on 16 vCPUs (Intel Xeon), summing to 19 min.", "Our DFT code, r²SCAN+U search for the lowest filling of the orbitals, 2 runs (19 atoms, 12 k-points, spin-polarised, light settings): 23 s to 3.2 min each on 4 vCPUs (Intel Xeon).", "Our DFT code, r²SCAN+U relaxation, 3 runs (spin-polarised): from 53 s (19 atoms, 75 k-points, 2 steps) to 23 min (38 atoms, 48 k-points, 8 steps) on 16 vCPUs (Intel Xeon), summing to 44 min.", "Our DFT code, r²SCAN+U single point with band energies, 3 runs (19 atoms, spin-polarised): from 32 s (75 k-points, bands at 16 k-points) to 82 s (192 k-points, bands at 104 k-points) on 16 vCPUs (Intel Xeon), summing to 2.8 min.", "Our DFT code, r²SCAN+U+SOC single point with band energies, 2 runs (19 atoms, 75 k-points): 3.3 min (bands at 16 k-points) and 27 min (with a search for the band edges over many further k-points) on 16 vCPUs (Intel Xeon).", "Together these used 27 vCPU-hours."]}}